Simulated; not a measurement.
{"formula": "RuIn3", "space_group": "P4_2/mnm", "property": "an insulator's optical gap, which is its quasiparticle gap less the exciton's binding", "method": {"name": "G₀W₀ with the Wannier–Mott model, starting from the crystal as relaxed in r²SCAN", "program": "dft", "as_run": ["Optical gap by G₀W₀, with the Wannier–Mott model in place of the Bethe–Salpeter equation, in the DFT code, from r²SCAN's states on its structure from r²SCAN. Spin–orbit coupling, phonons and the ions' screening are left out."], "by_quantity": ["optical gap: G₀W₀ and the Wannier–Mott model, for the lowest exciton, which may be dark or indirect; estimated for the indirect exciton, with the direct one at 0.88 eV, and with the binding by the Wannier–Mott model"], "in_general": "The lowest singlet exciton's binding energy is taken off G₀W₀'s gap from r²SCAN, which copper can make 1 eV too low. Spin–orbit coupling, phonons and the ions' screening are left out. The result missed 45 measured optical gaps above 3 eV by 0.4 eV on average, against HSE06's 0.8. It was 0.3 eV too high in d⁰ and f⁰ oxides under 5 eV, probably partly because our basis is incomplete, and averaged 0.3 too low above 5 eV. The DFT code calculates the quasiparticle levels and solves the equation. Our own scripts extrapolate both in k-points and basis, subtract the binding from the gap, and solve the Wannier–Mott model for an exciton that is too wide.", "caveats": ["No parameter was fitted to measurement, but r²SCAN is G₀W₀'s usual start here because it came nearest to measured gaps in tests, which may have included this crystal."]}, "notes": ["Optical gap by G₀W₀, with the Wannier–Mott model in place of the Bethe–Salpeter equation, in the DFT code, from r²SCAN's states on its structure from r²SCAN. Spin–orbit coupling, phonons and the ions' screening are left out."], "caution": "Some of these results are doubtful; see the notes after them.", "values": {"optical_gap_by_G₀W₀_and_the_Wannier–Mott_model_in_eV": "0.47 (estimated for the indirect exciton, with the direct one at 0.88 eV, and with the binding by the Wannier–Mott model)", "energy_of_the_lowest_direct_exciton_by_G₀W₀_and_the_Wannier–Mott_model_in_eV": 0.88, "excess_of_the_least_direct_gap_over_the_band_gap_by_G₀W₀_before_the_exciton_in_eV": 0.4, "binding_energy_of_the_exciton_that_the_optical_gap_counts_in_eV": "0.02 (by the Wannier–Mott model)", "band_gap_by_G₀W₀_before_the_exciton_in_eV": 0.49, "is_found_to_have_a_dark_or_weak_lowest_exciton_with_no_bright_line_within_0.4_eV_(counted_as_no_if_its_brightness_isn't_calculated)": false}, "structure": {"cell": {"a": 7.023, "c": 7.298}, "sites": [["Ru", "4f", 0.1561, 0.1561, 0], ["In", "4c", 0, 0.5, 0], ["In", "8j", 0.3449, 0.3449, 0.2636]], "relaxed_in": "r²SCAN", "starting_structure": "a calculated one from the Materials Project"}, "notes_on_the_results": {"notes": ["Band gap by G₀W₀: 0.49 eV, indirect, from a point near k = (0.46, 0.42, 0.5) to a point near k = (0, 0, 0.4). The least direct gap is 0.90 eV, at M. Here k is in the reciprocal axes of the conventional cell.", "The bands' curvature at r²SCAN's least direct gap suggests, by its mean over directions, an exciton with a radius of 22 Å, too wide for the equation's k-meshes, so the equation wasn't tried. The Wannier–Mott model stands in, with r²SCAN's masses and an electronic permittivity of 21.75 by perturbation theory. It gives a binding energy of 0.02 eV. The model is solved variationally, with a hydrogen-like orbit that has its own radius along each axis, since a mean over directions would bind this exciton too weakly. The exciton's brightness isn't calculated.", "Optical gap: 0.47 eV, with a numerical error of about 0.07 eV. That is an estimate of the indirect exciton's energy. Only the direct exciton is calculated, which lies at 0.88 eV, and the indirect one is taken to be bound as strongly. Light makes an indirect exciton only with a phonon, so absorption begins weakly.", "Spin–orbit coupling changes r²SCAN's gap by under 0.02 eV, which isn't included."], "on_the_method": {"caveats": ["The bands' curvature at r²SCAN's least direct gap suggests, by its mean over directions, an exciton with a radius of 22 Å, too wide for the equation's k-meshes, so the equation wasn't tried. The Wannier–Mott model stands in, with r²SCAN's masses and an electronic permittivity of 21.75 by perturbation theory. It gives a binding energy of 0.02 eV.", "Optical gap: 0.47 eV, with a numerical error of about 0.07 eV. That is an estimate of the indirect exciton's energy."], "uncertainty_of_the_calculation": {"optical gap": "0.07 eV"}}}, "run_times": {"this_calculation": ["G₀W₀@r²SCAN quasiparticle energies with their ground state, 3 runs (16 atoms): from 28 s (16 k-points, 927 bands, 100 eV screening cutoff) to 5.6 min (2 k-points, 3,585 bands, 260 eV screening cutoff) on 16 vCPUs (Intel Xeon), summing to 7.5 min.", "G₀W₀@r²SCAN quasiparticle energies with their ground state, 3 runs (16 atoms, 2 k-points): from 14 s (927 bands, 100 eV screening cutoff) to 62 s (1,890 bands, 165 eV screening cutoff) on 4 vCPUs (AMD EPYC), summing to 1.8 min.", "r²SCAN single point with band energies, 3 runs (16 atoms, 108 k-points): from 10 s (bands at 3 k-points) to 14 s (bands at 1 k-point) on 4 vCPUs (AMD EPYC), summing to 35 s.", "r²SCAN single point with band energies (16 atoms, 108 k-points, bands at 53 k-points): 16 s on 16 vCPUs (AMD EPYC).", "r²SCAN DFPT permittivity and Born charges with their ground state (16 atoms, 250 k-points, 768-point k-mesh for the field's response in a reduced basis): 12 min on 32 vCPUs (AMD EPYC).", "r²SCAN+SOC single point with band energies (16 atoms, 48 k-points, with a search for the band edges over many further k-points): 46 s on 16 vCPUs (Intel Xeon).", "Together these used 8.6 vCPU-hours."]}}